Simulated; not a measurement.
{"series": "Mn adatoms on faces of Ru", "what_changes": "the face", "about": "These values are gathered from the members' own records, and the series may have further members that aren't given here. A pair of members is compared in the methods that have both. The methods disagree on it if two put it in opposite orders, each by more than any stated margin, and it's otherwise too close to tell if one is within that margin. Signs are counted likewise. A percentage is null where the mean size is within the margin. Agreement between methods doesn't show that they're right.", "quantities": [{"quantity": "barrier for hopping, in the easiest direction, in eV", "methods_and_checks": ["Plane-wave PAW in the DFT code. Sites and paths were searched on a learned potential that was corrected to each member's first method, and were converged in every semilocal one, while any hybrid's values are single points. A barrier for hopping is the highest saddle on the lowest route that was found from the adatom's lowest site to a copy of it, less that site's energy. On flat faces, mostly of metals, r²SCAN+rVV10's barriers have a median error of 26% against 87 measurements, which misses our mark of 20%."], "members": [{"member": "Ru(0001)", "r²SCAN+rVV10": 0.154, "PBEsol": 0.206, "RPBE": 0.157}, {"member": "Ru(10-10)", "note": "Its own record lists a doubt.", "PBEsol": 0.143, "r²SCAN+rVV10": 0.142, "RPBE": 0.112}], "agreement": {"margin": 0.02, "all methods": {"on_each_member's_sign": {"agree": 2, "disagree": 0}, "on_each_pair's_order": {"agree": 0, "disagree": 0, "too_close_to_tell": 1}}, "PBEsol against r²SCAN+rVV10": {"on_each_member's_sign": {"agree": 2, "disagree": 0}, "on_each_pair's_order": {"agree": 0, "disagree": 0, "too_close_to_tell": 1}, "mean_difference": 0.0265, "mean_absolute_difference_as_percent_of_the_mean_size": 17.9, "mean_absolute_difference_in_changes_between_members_as_percent_of_their_mean_size": null}, "RPBE against r²SCAN+rVV10": {"on_each_member's_sign": {"agree": 2, "disagree": 0}, "on_each_pair's_order": {"agree": 0, "disagree": 0, "too_close_to_tell": 1}, "mean_difference": -0.0135, "mean_absolute_difference_as_percent_of_the_mean_size": 11.1, "mean_absolute_difference_in_changes_between_members_as_percent_of_their_mean_size": null}}}, {"quantity": "adsorption energy, in eV", "methods_and_checks": ["Plane-wave PAW in the DFT code. Sites and paths were searched on a learned potential that was corrected to each member's first method, and were converged in every semilocal one, while any hybrid's values are single points. An adsorption energy is from the clean slab and the free atom, and is negative where the atom binds. Against 26 measured adsorption energies of metal atoms, nearly all on metals, r²SCAN+rVV10's median error is 26% (0.53 eV; always guessing the measured median gives 15%), and it binds too strongly in 21. That misses our mark of 10%."], "members": [{"member": "Ru(0001)", "r²SCAN+rVV10": -3.649, "PBEsol": -3.986, "RPBE": -3.055}, {"member": "Ru(10-10)", "note": "Its own record lists a doubt.", "PBEsol": -4.389, "r²SCAN+rVV10": -4.027, "RPBE": -3.393}], "agreement": {"margin": 0.02, "all methods": {"on_each_member's_sign": {"agree": 2, "disagree": 0}, "on_each_pair's_order": {"agree": 1, "disagree": 0}}, "PBEsol against r²SCAN+rVV10": {"on_each_member's_sign": {"agree": 2, "disagree": 0}, "on_each_pair's_order": {"agree": 1, "disagree": 0}, "mean_difference": -0.35, "mean_absolute_difference_as_percent_of_the_mean_size": 9.1, "mean_absolute_difference_in_changes_between_members_as_percent_of_their_mean_size": 6.6}, "RPBE against r²SCAN+rVV10": {"on_each_member's_sign": {"agree": 2, "disagree": 0}, "on_each_pair's_order": {"agree": 1, "disagree": 0}, "mean_difference": 0.614, "mean_absolute_difference_as_percent_of_the_mean_size": 16.0, "mean_absolute_difference_in_changes_between_members_as_percent_of_their_mean_size": 10.6}}}]}